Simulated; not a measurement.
{"formula": "BeO", "space_group": "P6_3mc", "property": "a dopant's or impurity's charge states, levels and formation energy", "of": {"defect": "interstitial Na"}, "series": ["Guests between the atoms in BeO (P6_3mc)", "Na between the atoms in different crystals"], "results": {"r²SCAN": {"method": {"name": "r²SCAN supercell at one k-point, searched from several starting structures in PBEsol, with more supplied afterwards, corrected for its size, and set against HSE06's band edges, with the energies of the states that are stable or nearly so from a larger supercell of 224 atoms", "program": "VASP 6.6.1 for the supercells and the alignment of the band edges, and our DFT code for the host's permittivities, gap in HSE06 and competing phases, with our own scripts for the search, the relaxations and the size correction", "known_error": "As it's run here, against 10 measured levels of interstitials (all in Si or Ge), this method was 0.08 eV off on average, or 7% of the gap (18% at worst), where guessing mid-gap is 27% off. Any that it didn't find in the gap (2) count as at its edge. That passed our mark. The tests of the method as it's run here weren't blind: the calculation, and our rules for which values count, were refined after results on those cases had been seen, though nothing was fitted to them. Formation energies were checked only for 8 interstitial 3d metals in Si, and were 0.43 eV (16%) from measured ones on average, and mostly too low.", "formation_energies": "They are VASP's, all raised by 0.01 eV, which is our DFT code's difference from it on single points at a charge of +1, each with its own elements. That is because VASP's PAW files here are lighter. At a charge of −5 the shifted energy still lies about 0.17 eV above our DFT code's."}, "values": {"host_band_gap_in_HSE06_eV": 9.56, "stable_charges": [1], "further_charges_may_be_stable": true, "transition_levels": [], "formation_energy_with_fermi_level_at_valence_band_top_eV": {"+1": 1.31}, "formation_energy_with_fermi_level_in_mid_gap_eV": 6.09, "growth_for_these_energies": {"favours_the_defect": "most", "chemical_potentials_from_elements_at_0_K_eV": {"Na": 0.0}, "in_equilibrium_with": ["elemental Na"]}}, "bader_charges": {"method": "Bader's partition of r²SCAN's density in our DFT code, on VASP's structures and spins, in units of e. They are usually much smaller than formal charges.", "doubt": "For this defect, or for many in silicon, our DFT code warned of the partition, or left some electrons in basins without a nucleus. So all these charges may be far off.", "by_the_cell's_charge": {"+1": {"guest": 0.8, "nearest_neighbours": [{"element": "Be", "count": 5, "mean_charge": 1.75, "in_the_perfect_crystal": 1.76}, {"element": "O", "count": 6, "mean_charge": -1.74, "in_the_perfect_crystal": -1.76}]}, "−1": {"guest": 0.83, "nearest_neighbours": [{"element": "Be", "count": 1, "mean_charge": 0.22, "in_the_perfect_crystal": 1.76}, {"element": "O", "count": 4, "mean_charge": -1.74, "in_the_perfect_crystal": -1.76}]}, "−3": {"guest": 0.82, "nearest_neighbours": [{"element": "O", "count": 4, "mean_charge": -1.75, "in_the_perfect_crystal": -1.76}]}, "−4": {"guest": 0.83, "nearest_neighbours": [{"element": "O", "count": 5, "mean_charge": -1.77, "in_the_perfect_crystal": -1.76}]}, "−5": {"guest": 0.82, "nearest_neighbours": [{"element": "Be", "count": 1, "mean_charge": 0.94, "in_the_perfect_crystal": 1.76}, {"element": "O", "count": 5, "mean_charge": -1.79, "in_the_perfect_crystal": -1.76}]}}}, "second_code": {"method": "Our DFT code repeated the stable states in r²SCAN as single points on VASP's structures and spins, with its own PAW files and its own energies of the elements. It then searched each for a lower electronic state, with the spin free and the atoms held. The structures, the band edges, any change in a larger supercell and any hydrogen-like estimate are taken from the first calculation, so those aren't checked.", "formation_energy_from_the_elements_in_mid_gap": {"VASP_eV": 6.08, "dft_eV": 6.09, "difference_as_percent": 0.2}, "search_by_charge": {"+1": "It found no state more than 0.05 eV lower.", "−1": "It found no state more than 0.05 eV lower.", "−3": "It found no state more than 0.05 eV lower.", "−4": "It found no state more than 0.05 eV lower.", "−5": "It found no state more than 0.05 eV lower."}}}, "HSE06": {"method": {"name": "HSE06 supercell at one k-point, with the atoms relaxed from where r²SCAN left them after a search in PBEsol, and from the structures that were supplied afterwards, and corrected for its size, with r²SCAN's changes of energy in a larger supercell of 224 atoms", "program": "Our DFT code, after the semilocal runs in VASP 6.6.1, with our own scripts for the search, the relaxations and the size correction", "known_error": "As it's run here, against 9 measured levels of interstitials (all in Si or Ge), this method was 0.13 eV off on average, or 12% of the gap (28% at worst), where guessing mid-gap is 26% off. Any that it didn't find in the gap (2) count as at its edge. That missed our pass mark, since it lacked over a fifth of the levels. It gave no value for 1 more. The tests of the method as it's run here weren't blind: the calculation, and our rules for which values count, were refined after results on those cases had been seen, though nothing was fitted to them."}, "values": {"host_band_gap_eV": 9.56, "stable_charges": [1], "further_charges_may_be_stable": true, "transition_levels": []}}, "DD-RSH-CAM": {"method": {"name": "DD-RSH-CAM supercell at one k-point, with the atoms relaxed from where r²SCAN left them after a search in PBEsol, and from the structures that were supplied afterwards, and corrected for its size, with r²SCAN's changes of energy in a larger supercell of 224 atoms", "program": "Our DFT code, after the semilocal runs in VASP 6.6.1, with our own scripts for the search, the relaxations and the size correction", "known_error": "As it's run here, against 9 measured levels of interstitials (all in Si or Ge), this method was 0.23 eV off on average, or 20% of the gap (54% at worst), and mostly too high, where guessing mid-gap is 26% off. Any that it didn't find in the gap (2) count as at its edge. That missed our pass mark, since it lacked over a fifth of the levels. It gave no value for 1 more. The tests of the method as it's run here weren't blind: the calculation, and our rules for which values count, were refined after results on those cases had been seen, though nothing was fitted to them."}, "values": {"host_band_gap_eV": 11.66, "stable_charges": [1], "further_charges_may_be_stable": true, "transition_levels": []}}}, "agreement": "The functionals r²SCAN, HSE06 and DD-RSH-CAM agree that this defect can turn positive (a donor level), and that it is stable at a charge of +1. A level counts here however deep it is, and needn't dope the crystal. Further charges may be stable in each. These results aren't independent: they share the structures that were supplied, the hybrids otherwise start from r²SCAN's structures and spins, or from each other's, and try no other charge, and r²SCAN takes HSE06's band edges.", "formation_energy_from_the_elements_in_mid_gap": {"about": "The guest comes from its element at 0 K, and any atom that it replaces returns to its own, so no compound limits their chemical potentials. The Fermi level is in the middle of HSE06's gap, and each method has its own lowest charge there. The elements have r²SCAN's structures and magnetic orders in each method, but for weak moments and moves worth under 0.05 eV, and any change that r²SCAN found in a larger supercell is added in each. Unless it's noted otherwise, the r²SCAN and rev-vdW-DF2 values are VASP's, shifted by our DFT code's difference from it on single points in r²SCAN. The HSE06 value comes from the same code and supercells as its levels, with no dispersion forces. The rev-vdW-DF2 value comes from single points in VASP on r²SCAN's structures and spins, at each charge within 0.5 eV of the lowest in r²SCAN. HSE06's and rev-vdW-DF2's formation energies haven't been checked against measurements.", "r²SCAN": {"program": "VASP, shifted towards our DFT code", "charge": 1, "energy_eV": 6.09}, "HSE06": {"program": "our DFT code", "charge": 1, "energy_eV": 6.23, "by_charge_with_fermi_level_at_valence_band_top_eV": {"+1": 1.45}}, "rev-vdW-DF2": {"program": "VASP, shifted towards our DFT code", "charge": 1, "energy_eV": 6.43}, "agreement": {"on_the_sign": "they agree", "spread_eV": 0.34, "spread_as_percent_of_the_mean_size": 5}}, "explaining_quantities": {"about": "These are for the first supercell, and the charges that came out stable, except those whose energy is only an estimate. Each functional relaxes from the last one's structure, and stops once it's predicted to gain under 8 meV more (16 in r²SCAN, after its first step), so distances may be a few hundredths of an Å off its own minimum, or still the last one's. One k-point can split bonds that should be equal, by as much as 6% for a soft centre in a narrow gap, and so a splitting of that size doesn't show a real distortion. A guest's move off its site may be false too. Orbitals are Kohn–Sham ones at the supercell's one k-point, which misses the band edges, and count from that functional's own valence-band top with no correction for the cell's charge, so they aren't transition levels. The nearest atoms needn't all be bonded.", "host_band_edges_on_r²SCAN's_structure_with_the_mean_potentials_aligned": {"r²SCAN": {"valence_band_top_eV": 0.0, "conduction_band_bottom_eV": 8.57}, "HSE06": {"valence_band_top_eV": -0.89, "conduction_band_bottom_eV": 8.67}}, "host_static_permittivity_in_r²SCAN_principal_values": [6.7, 6.7, 7.5], "r²SCAN": {"moments_and_shares": "within VASP's atomic spheres", "by_charge": {"+1": {"nearest_atoms_Å": {"O": [1.9, 2.0, 2.0, 2.03, 2.03, 2.24], "Be": [2.04, 2.04, 2.09, 2.24, 2.24]}, "largest_move_of_a_host_atom_Å": 0.96, "the_cell's_moment_μB": 0, "highest_filled_orbital": {"eV": 0.42, "percent_on_the_guest": 2}, "lowest_empty_orbital": {"eV": 8.93, "percent_on_the_guest": 1}}, "-1": {"is_settled": false, "nearest_atoms_Å": {"O": [1.91, 1.95, 2.05, 2.06], "Be": [2.17]}, "largest_move_of_a_host_atom_Å": 1.83, "the_cell's_moment_μB": 0, "highest_filled_orbital": {"eV": 4.97, "percent_on_the_guest": 0}, "lowest_empty_orbital": {"eV": 9.03, "percent_on_the_guest": 2}}, "-3": {"is_settled": false, "nearest_atoms_Å": {"O": [1.99, 2.0, 2.02, 2.09]}, "largest_move_of_a_host_atom_Å": 2.97, "the_cell's_moment_μB": 0, "highest_filled_orbital": {"eV": 5.69, "percent_on_the_guest": 1}, "lowest_empty_orbital": {"eV": 8.56, "percent_on_the_guest": 0}}, "-4": {"is_settled": false, "nearest_atoms_Å": {"O": [2.03, 2.03, 2.04, 2.1, 2.28], "Be": [2.52, 2.52]}, "largest_move_of_a_host_atom_Å": 2.8, "the_cell's_moment_μB": 1, "moment_on_the_guest_μB": 0.0, "highest_filled_orbital": {"eV": 5.68, "percent_on_the_guest": 0}, "lowest_empty_orbital": {"eV": 7.25, "percent_on_the_guest": 0}}, "-5": {"is_settled": false, "nearest_atoms_Å": {"O": [2.04, 2.04, 2.05, 2.08, 2.18], "Be": [2.48, 2.5, 2.52, 2.52]}, "largest_move_of_a_host_atom_Å": 2.75, "the_cell's_moment_μB": 0, "highest_filled_orbital": {"eV": 5.65, "percent_on_the_guest": 0}, "lowest_empty_orbital": {"eV": 8.54, "percent_on_the_guest": 0}}}}, "HSE06": {"moments_and_shares": "Hirshfeld's and Voronoi's, in our DFT code", "by_charge": {"+1": {"nearest_atoms_Å": {"O": [1.89, 2.0, 2.0, 2.02, 2.03, 2.25], "Be": [2.06, 2.06, 2.1, 2.23, 2.23]}, "largest_move_of_a_host_atom_Å": 0.97, "the_cell's_moment_μB": 0, "highest_filled_orbital": {"eV": 0.33, "percent_on_the_guest": 2}, "lowest_empty_orbital": {"eV": 9.93, "percent_on_the_guest": 1}}, "-1": {"is_settled": false, "nearest_atoms_Å": {"O": [1.9, 1.94, 2.05, 2.06], "Be": [2.17]}, "largest_move_of_a_host_atom_Å": 1.83, "the_cell's_moment_μB": 0, "highest_filled_orbital": {"eV": 5.23, "percent_on_the_guest": 0}, "lowest_empty_orbital": {"eV": 10.02, "percent_on_the_guest": 2}}, "-3": {"is_settled": false, "nearest_atoms_Å": {"O": [1.99, 2.0, 2.02, 2.1]}, "largest_move_of_a_host_atom_Å": 2.97, "the_cell's_moment_μB": 0, "highest_filled_orbital": {"eV": 6.0, "percent_on_the_guest": 4}, "lowest_empty_orbital": {"eV": 9.64, "percent_on_the_guest": 1}}, "-5": {"is_settled": false, "nearest_atoms_Å": {"O": [2.04, 2.05, 2.05, 2.08, 2.19], "Be": [2.49, 2.51, 2.53, 2.53]}, "largest_move_of_a_host_atom_Å": 2.75, "the_cell's_moment_μB": 0, "highest_filled_orbital": {"eV": 6.03, "percent_on_the_guest": 1}, "lowest_empty_orbital": {"eV": 9.55, "percent_on_the_guest": 2}}}}, "DD-RSH-CAM": {"moments_and_shares": "Hirshfeld's and Voronoi's, in our DFT code", "by_charge": {"+1": {"nearest_atoms_Å": {"O": [1.88, 1.99, 1.99, 2.02, 2.02, 2.24], "Be": [2.06, 2.06, 2.1, 2.23, 2.23]}, "largest_move_of_a_host_atom_Å": 0.97, "the_cell's_moment_μB": 0, "highest_filled_orbital": {"eV": 0.23, "percent_on_the_guest": 2}, "lowest_empty_orbital": {"eV": 12.1, "percent_on_the_guest": 1}}, "-1": {"is_settled": false, "nearest_atoms_Å": {"O": [1.9, 1.94, 2.04, 2.05], "Be": [2.17]}, "largest_move_of_a_host_atom_Å": 1.83, "the_cell's_moment_μB": 0, "highest_filled_orbital": {"eV": 5.76, "percent_on_the_guest": 0}, "lowest_empty_orbital": {"eV": 12.18, "percent_on_the_guest": 2}}, "-3": {"is_settled": false, "nearest_atoms_Å": {"O": [2.0, 2.01, 2.02, 2.09]}, "largest_move_of_a_host_atom_Å": 2.95, "the_cell's_moment_μB": 0, "highest_filled_orbital": {"eV": 6.61, "percent_on_the_guest": 4}, "lowest_empty_orbital": {"eV": 11.84, "percent_on_the_guest": 1}}, "-4": {"is_settled": false, "nearest_atoms_Å": {"O": [2.04, 2.04, 2.04, 2.1, 2.27], "Be": [2.53, 2.53]}, "largest_move_of_a_host_atom_Å": 2.79, "the_cell's_moment_μB": 1, "moment_on_the_guest_μB": 0.01, "highest_filled_orbital": {"eV": 6.82, "percent_on_the_guest": 1}, "lowest_empty_orbital": {"eV": 10.4, "percent_on_the_guest": 1}}, "-5": {"is_settled": false, "nearest_atoms_Å": {"O": [2.04, 2.05, 2.05, 2.08, 2.18], "Be": [2.49, 2.51, 2.53, 2.53]}, "largest_move_of_a_host_atom_Å": 2.74, "the_cell's_moment_μB": 0, "highest_filled_orbital": {"eV": 6.72, "percent_on_the_guest": 1}, "lowest_empty_orbital": {"eV": 11.71, "percent_on_the_guest": 2}}}}}, "structure": {"host": {"relaxed_in": "r²SCAN", "relaxed_by": "our DFT code", "cell": {"a": 2.691, "c": 4.371}, "sites": [["Be", "2b", "1/3", "2/3", 0], ["O", "2b", "1/3", "2/3", 0.3777]], "starting_structure": "a measured one from the Crystallography Open Database"}, "defect_in_r²SCAN": {"supercell_vectors_Å": [[6.727, 6.991, 0.0], [-2.691, 9.321, 0.0], [4.036, 2.33, 8.741]], "the_16_nearest_atoms_from_the_guest_by_charge_Å": {"+1": [["O", -1.13, 0.65, 1.38], ["O", 0.32, 1.44, -1.35], ["O", -1.09, -1.0, -1.35], ["O", 1.65, 0.64, 0.99], ["O", 0.27, -1.76, 0.98], ["Be", 1.78, 0.66, -0.75], ["Be", 0.31, -1.88, -0.75], ["Be", -1.13, 0.65, -1.63], ["Be", 0.23, 1.47, 1.67], ["O", 1.62, -0.94, -1.22], ["Be", -1.16, -0.94, 1.67], ["Be", 1.65, -0.97, 1.54], ["Be", 0.28, 2.95, -0.68], ["Be", -2.42, -1.72, -0.68], ["O", -2.43, 1.4, -1.29], ["O", 0.27, 2.94, 0.98]], "-1, not settled": [["O", -0.04, 1.71, -0.84], ["O", -0.03, -0.34, 1.92], ["O", 1.45, -1.31, -0.6], ["O", -1.48, -1.3, -0.61], ["Be", -0.02, -1.95, -0.95], ["Be", 1.32, 2.11, -0.16], ["Be", -0.02, 1.23, 2.18], ["Be", -1.37, 2.14, -0.15], ["Be", 2.67, -0.38, -0.11], ["Be", -2.7, -0.35, -0.11], ["Be", -0.04, 1.38, -2.36], ["Be", 1.31, -1.13, 2.16], ["Be", -1.38, -1.1, 2.18], ["O", 1.3, 2.0, 1.53], ["O", -1.34, 2.01, 1.52], ["Be", -1.17, -1.24, -2.33]], "-3, not settled": [["O", 1.74, -0.93, -0.23], ["O", -1.83, -0.76, -0.29], ["O", -0.14, 1.97, -0.4], ["O", -0.11, 0.13, 2.08], ["Be", 1.48, -0.98, -1.77], ["Be", -1.86, -0.51, -1.81], ["Be", 1.34, -2.29, 0.31], ["Be", -0.25, 1.81, -1.97], ["Be", -1.53, -2.2, 0.24], ["Be", -0.18, -0.9, -2.53], ["O", -0.78, 0.48, -2.58], ["Be", 2.72, 0.08, 0.28], ["Be", 1.21, 2.47, 0.2], ["Be", 1.24, -0.63, 2.5], ["Be", -1.45, 2.51, 0.22], ["Be", -1.44, -0.63, 2.45]], "-4, not settled": [["O", -1.79, -0.93, -0.19], ["O", 1.79, -0.95, -0.15], ["O", -0.01, 2.02, -0.27], ["O", -0.04, 0.06, 2.1], ["O", -0.99, 0.57, -1.97], ["Be", 0.06, -0.37, -2.49], ["Be", 1.62, -0.9, -1.71], ["Be", -1.73, -0.79, -1.74], ["Be", -0.11, 1.83, -1.84], ["Be", 1.4, -2.32, 0.35], ["Be", -1.46, -2.32, 0.32], ["Be", 1.33, 2.46, 0.28], ["Be", 2.81, 0.02, 0.34], ["Be", -2.82, 0.06, 0.32], ["Be", -1.37, 2.48, 0.28], ["Be", 0.0, -2.29, -1.78]], "-5, not settled": [["O", 1.82, -0.91, -0.18], ["O", -1.8, -0.96, -0.16], ["O", 0.05, 2.03, -0.3], ["O", -0.01, 0.08, 2.07], ["O", -1.06, 0.58, -1.81], ["Be", 0.04, -0.3, -2.46], ["Be", 1.63, -0.77, -1.74], ["Be", 0.04, 1.66, -1.9], ["Be", -1.64, -0.83, -1.72], ["Be", 1.42, -2.29, 0.31], ["Be", -1.43, -2.33, 0.31], ["Be", -2.79, 0.08, 0.3], ["Be", -1.31, 2.49, 0.23], ["Be", 1.37, 2.48, 0.25], ["Be", 2.83, 0.05, 0.32], ["Be", 0.0, -2.21, -1.82]]}}}, "notes": {"on all the methods": ["Charges from +1 to −5 were calculated, in a supercell of 104 atoms whose images lie 9.7 Å apart. There, at one mean-value k-point, away from Γ, VASP relaxed 52 defect structures with PBEsol, and then, with r²SCAN, the best at each charge that the defect held. A relaxation stops, often at its first step in the second functional, once it is predicted to gain under 4 meV more in the first or 8 meV in the second (16 after its first step), and that gain is counted. One that runs out of steps may have up to 50 meV left. The size correction (after Kumagai and Oba) uses a static permittivity of 6.7 to 7.5 by axis. Of the structures in PBEsol, 36 began from random places, at charges of +1, 0 and −1. Where PBEsol left other forms near the best there, the lowest few were relaxed in r²SCAN too. Last, three in PBEsol began from the best structure of a nearby charge. That stage, with its finds carried to nearby charges, lowered the first supercell's own state by 0.49 eV at 0 and 0.92 eV at −1. After all that, four more structures were supplied, since other runs of ours suggested a lower state or a further stable charge. At −2, −3, −4 and −5 there were four that we had reached by relaxations, at this charge or others, from a structure that our searches by DFT had found for another guest in this crystal. Each was relaxed in r²SCAN in the first supercell and, if it was sound there, in the larger one, which decides. At −2, −3, −4 and −5 it gave the only state that the defect holds by itself in r²SCAN. This study's search in PBEsol hadn't reached −2, −3, −4 and −5. Each form that we had reached so was also tried in PBEsol at any nearby charge where it seemed promising, and only the best were supplied.", "But for what was supplied, only its likeliest places and some random ones were calculated, so a lower one may have been missed.", "A guest that takes a host atom's site, and leaves that atom between the others, can count as this defect too, but the search often misses such forms. The values aren't compared with those of the two as separate defects, which may cost less.", "Only the nearest neighbours are listed, so longer bonds may be left out.", "Every value leaves out spin–orbit coupling, which in r²SCAN hardly changes the host's gap.", "The host was relaxed with its symmetry kept. On a coarser k-mesh that both codes took, VASP's gap with the supercell's PAW files differs from our DFT code's in HSE06 by +0.000 eV (+0.0%), and in DD-RSH-CAM by −0.006 eV (−0.1%).", "DD-RSH-CAM's share of exact exchange comes from the electronic permittivity in r²SCAN, and wasn't made self-consistent. Fitted to the screening in the random-phase approximation on r²SCAN's bands, its inverse range is 1.55 Å⁻¹.", "The search can still miss a lower structure. In 91 settled defects of a random sample, twelve further random starting structures at each charge that they held lowered the least energy at some Fermi level by over 0.1 eV in 11, in r²SCAN's first supercell. The median of those falls was 0.4 eV (17% of the gap), and the largest 1.9 eV. Counting unstable charges too, 27 of 424 states fell by over 0.1 eV. This record's values include no such further random structures.", "At a charge of 0, the stage with random starts replaced the search's earlier state, for a gain of under 0.5 eV. That earlier state didn't go on to any larger supercell or hybrid, where it could be the lower. ", "To scale any error here, 0.1 eV is 1% of this crystal's gap in HSE06. The tests and other runs of ours that the methods' notes cite mostly used earlier builds of the programs."], "on r²SCAN": ["Aligned by the mean electrostatic potential, HSE06's valence-band top lies 0.89 eV below r²SCAN's, and its conduction-band bottom 0.10 eV above r²SCAN's, whose gap is 8.57 eV with the supercell's settings. Unless it is said below, a deep level stays put while those edges move, so its depth changes by that edge's shift.", "With r²SCAN, VASP also relaxed the states that are stable or nearly so in a larger supercell, of 224 atoms whose images lie 12.5 Å apart, and corrected them likewise. That changed their energies by −0.09 eV at +1, −0.16 eV at 0, −0.24 eV at −1, −0.32 eV at −2, −0.43 eV at −3, −0.55 eV at −4 and −0.88 eV at −5. The results include those changes, while the structures and the relaxation that follows a capture are the first cell's. Any other charge takes the change of the nearest one that was repeated. Counting from the valence-band top, the first cell alone gave (+1/−1) at 7.70 eV; (−1/−3) at 8.72 eV; (−3/−4) at 9.23 eV; (−4/−5) at 9.52 eV. Not all of that is settled. A still larger cell might move (−3/−4) and (−4/−5) by up to as much again, either way.", "At a charge of +1, it has 6 O at 1.90 to 2.24 Å and 5 Be at 2.04 to 2.24 Å, and one Be atom has moved 1.0 Å away from it. At a charge of −1, it has 4 O at 1.91 to 2.06 Å and 1 Be at 2.17 Å, and one Be atom has moved 1.8 Å away from it. At a charge of −3, it has 4 O at 1.99 to 2.09 Å, and one Be atom has moved 3.0 Å away from it. At a charge of −4, with one unpaired electron and 37% of the atoms' spin on one Be, it has 5 O at 2.03 to 2.28 Å, and one Be atom has moved 2.8 Å away from it. At a charge of −5, it has 5 O at 2.04 to 2.18 Å and 1 Be at 2.48 Å, and one Be atom has moved 2.7 Å away from it.", "The following capture's numbers are only for information, and aren't settled, since the energy of one of its two charges isn't. At a charge of −1 the defect can capture a hole from the valence-band top, which frees 7.43 eV. The atoms then move, by 1.8 amu^½ Å in mass-weighted distance, and give 2.29 eV to phonons, so the emission peaks at 5.14 eV. Of that relaxation, 0.37 eV is the correction for the cell's size, mostly for the ions' polarisation beyond it. The motion and its forces are only those within the cell. By the forces that set off that motion, the phonons' mean energy is 106 meV, and so the Huang–Rhys factor is 22. That makes the band 1.16 eV wide at half its height in the cold, and 1.18 eV at 300 K. The two states' parabolas cross 2.9 eV up, which is the classical barrier to capture without light. Any error in HSE06's gap passes into these energies. This capture is at the level (0/−1), 7.43 eV above the valence-band top and 2.13 eV below the conduction-band bottom. That isn't among the levels above, since the state at a charge of 0 misses being stable by 0.19 eV where it comes nearest. In that state, with one unpaired electron and 47% of the atoms' spin on one Be, it has 4 O at 1.91 to 2.08 Å and 1 Be at 2.15 Å, and one Be atom has moved 1.8 Å away from it.", "At a charge of −5 the correction for the cell's size is 5.8 eV. It takes the charge as a point, and hasn't been tested here at so high a charge, so what rests on that state is less sure than usual. At a charge of −1 or −3 or −4 or −5 the defect has more electrons than its kind usually holds. The extra electrons may be trapped on the host's atoms beside it, and no run shows whether they would be lower if trapped far away. The study stops at a charge of −5, though the defect may have room for more electrons. So a level may be missing, and the formation energy too high where the Fermi level is high.", "A charge more negative than 0 would be unusual for this defect, and isn't counted. Whether a charge more negative than +1 is stable isn't known, since that turns on an energy that this method can't give.", "These numbers aren't settled, and are only for information. With the Fermi level at the valence-band top, the formation energy came out at 9.12 eV at a charge of 0, 16.56 eV at −1, 25.26 eV at −2, 33.81 eV at −3, 42.92 eV at −4 and 52.12 eV at −5. Counted from the valence-band top, the runs put the level (+1/−1) at 7.62 eV, the level (−1/−3) at 8.62 eV, the level (−3/−4) at 9.12 eV and the level (−4/−5) at 9.19 eV.", "HSE06 often makes so wide a gap too narrow, by a few tenths of an eV or, in the widest, by over 2 eV, so levels may lie further from one edge or both than is given, and one just inside the true gap may be missed. The edges' error also passes into the formation energies of charged states, and of those with a shallow or localised carrier.", "The chemical potentials rest on energies at 0 K in r²SCAN, by our DFT code, of the elements, the host and any competing phases, each relaxed within its symmetry and searched for lower magnetic states in small cells. Those phases were picked from lists of known and predicted crystals by earlier calculations and learned potentials' estimates, so one may have been missed. Unmeasured cells that seem to be only the host with a little of the guest weren't counted.", "Between the charges +1 and −1 this Na's Bader charge changes by only 0.03 e, so the carriers that make that difference probably lie mostly on the host's atoms.", "Between the charges −1 and −4 this Na's Bader charge changes by only 0.01 e, so the carriers that make that difference probably lie mostly on the host's atoms.", "At a charge of −1, −3, −4 and −5 it has in effect taken one Be's site in the first supercell, so the atom without a site is the host's."], "on HSE06": ["Our DFT code then relaxed the perfect cell and seven of the defect's structures in HSE06, on the same lattice. The perfect cell's atoms hardly moved. The valence-band top and the gap of 9.56 eV are HSE06's by our DFT code for the crystal's own cell, whose atoms were relaxed likewise, but on a k-mesh and with its symmetry kept. That hardly changed the gap.", "The study in r²SCAN has these doubts. A charge more negative than 0 would be unusual for this defect, and isn't counted. Whether a charge more negative than +1 is stable isn't known, since that turns on an energy that this method can't give. The hybrid started only from what was supplied, and from that study's structures, so a level beside a charge of −1 isn't settled here either.", "At each structure's end our DFT code searched for a lower electronic state, with the net spin free. The atoms were held in that search, so it can miss a state that is lower only once they have moved. For the states that count it found none more than 0.03 eV lower.", "Last, this hybrid relaxed the defect straight from each supplied structure. At −2, −3, −4 and −5 that gave the state that counts, whose gain on relaxing is from there.", "With r²SCAN, VASP also relaxed the states that are stable or nearly so in a larger supercell, of 224 atoms whose images lie 12.5 Å apart, and corrected them likewise. That changed their energies by −0.09 eV at +1, −0.16 eV at 0, −0.24 eV at −1, −0.32 eV at −2, −0.43 eV at −3, −0.55 eV at −4 and −0.88 eV at −5. HSE06 wasn't run in that cell, and its energies at those charges are given the same changes. A still larger cell might move a level by up to as much again, either way. Any other charge takes the change of the nearest one that was repeated.", "As the Fermi level rises through the gap, the defect's charge seems to go from +1 to −1, then −3, then −5. (+1/−1) isn't settled, and came out 7.39 eV above the valence-band top and 2.17 eV below the conduction-band bottom. It takes more than one electron at once (negative U), and there the charge 0 lies 0.26 eV higher. (−1/−3) isn't settled, and came out 8.44 eV above the valence-band top and 1.13 eV below the conduction-band bottom. It takes more than one electron at once (negative U), and there the charge −2 lies 0.18 eV higher. (−3/−5) isn't settled, and came out 8.99 eV above the valence-band top and 0.57 eV below the conduction-band bottom. It takes more than one electron at once, but there the charge −4 lies 0.03 eV higher, so near that a negative U isn't shown.", "Counting from the valence-band top, the study from r²SCAN's energies, in the same gap, has (+1/−1) at 7.62 eV; (−1/−3) at 8.62 eV; (−3/−4) at 9.12 eV; (−4/−5) at 9.19 eV. Not all of that study's levels are settled.", "At a charge of +1, it has 6 O at 1.89 to 2.25 Å and 5 Be at 2.06 to 2.23 Å, and one Be atom has moved 1.0 Å away from it. At a charge of −1, it has 4 O at 1.90 to 2.06 Å and 1 Be at 2.17 Å, and one Be atom has moved 1.8 Å away from it. At a charge of −3, it has 4 O at 1.99 to 2.10 Å, and one Be atom has moved 3.0 Å away from it. At a charge of −5, it has 5 O at 2.04 to 2.19 Å and 1 Be at 2.49 Å, and one Be atom has moved 2.7 Å away from it.", "The defect's own relaxation in HSE06 gained 0.01 eV at +1, 0.01 eV at 0, 0.01 eV at −1, 0.01 eV at −2, 0.01 eV at −3, 0.02 eV at −4 and 0.01 eV at −5.", "The following capture's numbers are only for information, and aren't settled, since one of its two states isn't counted as stable. At a charge of −1 the defect can capture a hole from the valence-band top, which frees 7.13 eV. The atoms then move, by 1.8 amu^½ Å in mass-weighted distance, and give 2.23 eV to phonons, so the emission peaks at 4.90 eV. Of that relaxation, 0.37 eV is the correction for the cell's size, mostly for the ions' polarisation beyond it. The motion and its forces are only those within the cell. By the forces that set off that motion, the phonons' mean energy is 105 meV, and so the Huang–Rhys factor is 21. That makes the band 1.14 eV wide at half its height in the cold, and 1.16 eV at 300 K. The two states' parabolas cross 2.7 eV up, which is the classical barrier to capture without light. Any error in HSE06's gap passes into these energies. This capture is at the level (0/−1), 7.13 eV above the valence-band top and 2.44 eV below the conduction-band bottom. That isn't among the levels above, since the state at a charge of 0 misses being stable by 0.26 eV where it comes nearest. In that state, with one unpaired electron and 32% of the atoms' spin on two Be, it has 4 O at 1.90 to 2.08 Å and 1 Be at 2.16 Å, and one Be atom has moved 1.8 Å away from it.", "At a charge of −5 the correction for the cell's size is 6.3 eV. It takes the charge as a point, and hasn't been tested here at so high a charge, so what rests on that state is less sure than usual. At a charge of −1 or −3 or −5 the defect has more electrons than its kind usually holds. The extra electrons may be trapped on the host's atoms beside it, and no run shows whether they would be lower if trapped far away. The study stops at a charge of −5, though the defect may have room for more electrons. So a level may be missing where the Fermi level is high.", "HSE06 often makes so wide a gap too narrow, by a few tenths of an eV or, in the widest, by over 2 eV, so levels may lie further from one edge or both than is given, and one just inside the true gap may be missed.", "At a charge of −1, −3 and −5 it has in effect taken one Be's site in the first supercell, so the atom without a site is the host's."], "on DD-RSH-CAM": ["Our DFT code then relaxed the perfect cell and seven of the defect's structures in DD-RSH-CAM, on the same lattice. The perfect cell's atoms hardly moved. The valence-band top and the gap of 11.66 eV are DD-RSH-CAM's by our DFT code for the crystal's own cell, whose atoms were relaxed likewise, but on a k-mesh and with its symmetry kept. That narrowed the gap by 0.01 eV. DD-RSH-CAM's share of exact exchange falls from 100% at short range to 34% at long range, which is the inverse of the crystal's electronic permittivity, and is half way between at 0.3 Å.", "The study in r²SCAN has these doubts. A charge more negative than 0 would be unusual for this defect, and isn't counted. Whether a charge more negative than +1 is stable isn't known, since that turns on an energy that this method can't give. The hybrid started only from what was supplied, and from that study's structures, so a level beside a charge of −1 isn't settled here either.", "At each structure's end our DFT code searched for a lower electronic state, with the net spin free. The atoms were held in that search, so it can miss a state that is lower only once they have moved. For the states that count it found none more than 0.03 eV lower.", "Last, this hybrid relaxed the defect straight from each supplied structure. At −2, −3, −4 and −5 that gave the state that counts, whose gain on relaxing is from there.", "With r²SCAN, VASP also relaxed the states that are stable or nearly so in a larger supercell, of 224 atoms whose images lie 12.5 Å apart, and corrected them likewise. That changed their energies by −0.09 eV at +1, −0.16 eV at 0, −0.24 eV at −1, −0.32 eV at −2, −0.43 eV at −3, −0.55 eV at −4 and −0.88 eV at −5. DD-RSH-CAM wasn't run in that cell, and its energies at those charges are given the same changes. A still larger cell might move a level by up to as much again, either way. Any other charge takes the change of the nearest one that was repeated.", "As the Fermi level rises through the gap, the defect's charge seems to go from +1 to −1, then −3, then −4, then −5. (+1/−1) isn't settled, and came out 8.90 eV above the valence-band top and 2.77 eV below the conduction-band bottom. It takes more than one electron at once (negative U), and there the charge 0 lies 0.29 eV higher. (−1/−3) isn't settled, and came out 9.87 eV above the valence-band top and 1.80 eV below the conduction-band bottom. It takes more than one electron at once, but there the charge −2 lies 0.07 eV higher, so near that a negative U isn't shown. (−3/−4) isn't settled, and came out 10.30 eV above the valence-band top and 1.36 eV below the conduction-band bottom. (−4/−5) isn't settled, and came out 10.34 eV above the valence-band top and 1.32 eV below the conduction-band bottom.", "Counting from the valence-band top, the study from r²SCAN's energies, in HSE06's gap of 9.6 eV, has (+1/−1) at 7.62 eV; (−1/−3) at 8.62 eV; (−3/−4) at 9.12 eV; (−4/−5) at 9.19 eV. That puts (+1/−1) 1.94 eV, (−1/−3) 0.94 eV, (−3/−4) 0.45 eV and (−4/−5) 0.37 eV below HSE06's conduction-band bottom. Not all of that study's levels are settled.", "At a charge of +1, it has 6 O at 1.88 to 2.24 Å and 5 Be at 2.06 to 2.23 Å, and one Be atom has moved 1.0 Å away from it. At a charge of −1, it has 4 O at 1.90 to 2.05 Å and 1 Be at 2.17 Å, and one Be atom has moved 1.8 Å away from it. At a charge of −3, it has 4 O at 2.00 to 2.09 Å, and one Be atom has moved 3.0 Å away from it. At a charge of −4, with one unpaired electron, it has 5 O at 2.04 to 2.27 Å, and one Be atom has moved 2.8 Å away from it. At a charge of −5, it has 5 O at 2.04 to 2.18 Å, and one Be atom has moved 2.7 Å away from it.", "The defect's own relaxation in DD-RSH-CAM gained 0.02 eV at +1, 0.02 eV at 0, 0.03 eV at −1, 0.04 eV at −2, 0.04 eV at −3, 0.06 eV at −4 and 0.06 eV at −5.", "The following capture's numbers are only for information, and aren't settled, since one of its two states isn't counted as stable. At a charge of −1 the defect can capture a hole from the valence-band top, which frees 8.60 eV. The atoms then move, by 1.8 amu^½ Å in mass-weighted distance, and give 2.34 eV to phonons, so the emission peaks at 6.26 eV. Of that relaxation, 0.37 eV is the correction for the cell's size, mostly for the ions' polarisation beyond it. The motion and its forces are only those within the cell. By the forces that set off that motion, the phonons' mean energy is 108 meV, and so the Huang–Rhys factor is 22. That makes the band 1.18 eV wide at half its height in the cold, and 1.20 eV at 300 K. The two states' parabolas cross 4.2 eV up, which is the classical barrier to capture without light. Any error in DD-RSH-CAM's gap passes into these energies. This capture is at the level (0/−1), 8.60 eV above the valence-band top and 3.06 eV below the conduction-band bottom. That isn't among the levels above, since the state at a charge of 0 misses being stable by 0.29 eV where it comes nearest. In that state, with one unpaired electron and 32% of the atoms' spin on two Be, it has 4 O at 1.90 to 2.08 Å and 1 Be at 2.15 Å, and one Be atom has moved 1.8 Å away from it.", "At a charge of −5 the correction for the cell's size is 6.1 eV. It takes the charge as a point, and hasn't been tested here at so high a charge, so what rests on that state is less sure than usual. At a charge of −1 or −3 or −4 or −5 the defect has more electrons than its kind usually holds. The extra electrons may be trapped on the host's atoms beside it, and no run shows whether they would be lower if trapped far away. The study stops at a charge of −5, though the defect may have room for more electrons. So a level may be missing where the Fermi level is high.", "In our tests on oxides of Zn, Cd or main-group metals, DD-RSH-CAM's gap was usually wider than the measured one, in nine of them by 0.7 eV on average. So this gap may be too wide, and levels may lie nearer one edge or both than is given.", "At a charge of −1, −3, −4 and −5 it has in effect taken one Be's site in the first supercell, so the atom without a site is the host's."]}, "run_times": ["HSE06 single point, with a search for lower states, in our DFT code, 2 runs (104 to 105 atoms): 123 to 294 s each on 8 vCPUs (AMD EPYC, Intel Xeon).", "HSE06 relaxation, with a search for lower states, in our DFT code, 4 runs (104 to 105 atoms): 61 to 1,012 s each on 8 vCPUs (AMD EPYC, Intel Xeon).", "HSE06 band edges of the host in our DFT code, 2 runs (4 atoms): 5 to 6 s each on 16 vCPUs (AMD EPYC).", "HSE06 relaxation of the host's own cell in our DFT code (4 atoms): 7 s on 8 vCPUs (AMD EPYC).", "DD-RSH-CAM single point, with a search for lower states, in our DFT code, 2 runs (104 to 105 atoms): 230 to 496 s each on 8 vCPUs (AMD EPYC, Intel Xeon).", "DD-RSH-CAM relaxation, with a search for lower states, in our DFT code, 4 runs (104 to 105 atoms): 119 to 840 s each on 8 vCPUs (AMD EPYC, Intel Xeon).", "DD-RSH-CAM band edges of the host in our DFT code (4 atoms): 6 s on 16 vCPUs (AMD EPYC).", "DD-RSH-CAM relaxation of the host's own cell in our DFT code (4 atoms): 14 s on 8 vCPUs (AMD EPYC).", "DD-RSH-CAM band edges of the host in our DFT code (4 atoms): 28 s on 8 vCPUs (Intel Xeon).", "HSE06 relaxation, with a search for lower states, in our DFT code, 4 runs (105 atoms): 14 to 26 s each on one H100.", "DD-RSH-CAM relaxation, with a search for lower states, in our DFT code, 4 runs (105 atoms): 23 to 33 s each on one H100.", "HSE06 single point of a reference in our DFT code (1 atoms): 18 s on 8 vCPUs (AMD EPYC).", "r²SCAN single point, with a search for lower states, in our DFT code, 6 runs (104 to 105 atoms): 62 to 136 s each on 8 vCPUs (AMD EPYC 9755, Intel Xeon).", "r²SCAN single point of a reference in our DFT code (1 atoms): 4 s on 8 vCPUs (AMD EPYC).", "G₀W₀ of the host in our DFT code (4 atoms): 12 s on 16 vCPUs (Intel Xeon).", "G₀W₀ of a doped supercell in our DFT code, 2 runs (105 atoms): 56 to 196 s each on 16 vCPUs (AMD EPYC 9755, Intel Xeon)."]}